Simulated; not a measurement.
{"formula": "Y12Ni6Au", "space_group": "Im-3", "property": "electric field gradients and quadrupole couplings", "method": {"name": "r²SCAN", "program": "our DFT code", "known_error": "In our tests on 74 crystals, none a known magnet or with a U, 83 quadrupole couplings lay typically 10% from the measured ones, but small ones can be far off, and in four salts with nearly degenerate d orbitals Fe's Mössbauer splittings were mostly 1.6 to 3 times too large."}, "notes": ["The gradients are for atoms at rest. Vzz is the tensor's principal value of largest size. A coupling is the size of eQVzz/h, for the isotope's tabulated quadrupole moment Q (Stone, IAEA, INDC(NDS)-0833, 2021).", "Spin–orbit coupling is left out, which can move the gradients at and beside Au. In our tests it moved some heavy elements' by next to nothing, and Bi's in Bi₂Se₃ by over half.", "The gradient at Ni is less sure than the known error says. In our repeats of gradients over 0.3 × 10²¹ V/m² that passed our other checks, our DFT code's and VASP's sizes differed by over a quarter at 17 of 48 sites of Ni and 12 of 44 of Ir, against 4% of all others.", "The gradients are those of the magnetic state, whose order, uneven filling of the orbitals or slight distortion can give a site a gradient or an asymmetry that the structure's symmetry forbids. Where it makes a site's atoms differ, the largest is given. An NQR line leaves out the hyperfine field of that order, which would split it."], "caution": "Some of these results are doubtful; see the notes after them.", "values": {"sites": {"Y": {"Vzz_1e21_V_per_m2": -3.17, "asymmetry": 0.47}, "Ni": {"Vzz_1e21_V_per_m2": 5.74, "asymmetry": 0.98, "isotope": "61Ni", "quadrupole_coupling_size_MHz": 22.5, "highest_NQR_line_MHz": 12.9}, "Au": {"Vzz_1e21_V_per_m2": 0.0}}}, "structure": {"cell": {"a": 9.646}, "sites": [["Y", "24g", 0, 0.1864, 0.3009], ["Ni", "12e", 0.1225, 0, 0.5], ["Au", "2a", 0, 0, 0]], "relaxed_in": "r²SCAN", "starting_structure": "a calculated one from the Alexandria database"}, "ground_state": {"method": "r²SCAN", "program": "our DFT code", "energy_above_hull_meV_per_atom": 30, "magnetic_order": "ferromagnetic", "kind_of_order_is_decided_in_this_method": false}, "notes_on_the_results": {"notes": ["By Löwdin's projections, Ni's d orbitals hold 8.90 electrons, and dxy + dx²−y² − (dxz + dyz)/2 − dz² is 0.00, with z along the axis of Vzz. These counts move charge from anions to cations, so they compare only between sites with like neighbours, and to about 0.03 electron. A positive imbalance makes Vzz more positive, but uneven p orbitals, which aren't counted, often outweigh it.", "At Y, a coarser mesh of k-points may change the gradient by up to a quarter, or by 0.04 × 10²¹ V/m² where it is small.", "Where the asymmetry is near 1, Vzz's sign and axis say little.", "The remaining notes are on the crystal's structure and ground state.", "The magnetic order is undecided, since the lowest states are too close to rank with confidence. DFT often gives a metal weak moments that the real one lacks, so this one's may not be real."]}, "run_times": {"this_property": ["Our DFT code, r²SCAN single point with electric field gradients, 2 runs (19 atoms, spin-polarised): 25 s (6×6×6 k-mesh) and 61 s (8×8×8 k-mesh) on 16 vCPUs (AMD EPYC).", "Our DFT code, r²SCAN single point (19 atoms, 6×6×6 k-mesh, spin-polarised): 41 s on 16 vCPUs (AMD EPYC).", "Together these used 34 vCPU-minutes."]}}